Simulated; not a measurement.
{"formula": "YHfCo2Zn", "space_group": "Imm2", "property": "plasma frequency and Fermi velocity", "method": {"name": "r²SCAN", "program": "The DFT code and BoltzTraP2 26.3.1", "known_error": "In our tests on 28 metals, its plasma frequencies missed the measured ones by 13% in the median and were mostly too high, most of all in the magnets Fe and FeSn, at 1.7 and 2.6 times the measured."}, "notes": ["BoltzTraP2 interpolated the bands from 539 irreducible k-points. The sums over the Fermi surface are at 300 K, without spin–orbit coupling. The plasma frequency is Drude's, unscreened. All electrons are taken to have one mean free path λ, which isn't calculated. Correlations that make electrons heavier are left out.", "These are the figures of the magnetic order that is given, and can change much with that order.", "The remaining notes are on the crystal's structure and ground state.", "r²SCAN puts the magnetic metals Cr, Fe and Co too low in energy beside many of their compounds, so one that has been made can seem unstable, most of all where that element is among its competing phases.", "r²SCAN can give a metal moments that are too large, or that the real one lacks, and can choose the wrong order."], "structure": {"cell": {"a": 4.126, "b": 5.275, "c": 7.694}, "sites": [["Y", "2a", 0, 0, 0], ["Hf", "2a", 0, 0, 0.42], ["Co", "4d", 0, 0.2873, 0.7109], ["Zn", "2b", 0, 0.5, 0.2036]], "relaxed_in": "r²SCAN", "starting_structure": "a calculated one from the Open Quantum Materials Database"}, "values": {"plasma_frequency_eV": 3.16, "rms_fermi_velocity_1e5_m_per_s": 3.44, "resistivity_times_mean_free_path_1e-16_ohm_m2": 18.4, "lowest_plasma_frequency_eV": 2.39, "highest_plasma_frequency_eV": 4.16, "resistivity_times_mean_free_path_along_best_axis_1e-16_ohm_m2": 11.8, "resistivity_times_mean_free_path_along_worst_axis_1e-16_ohm_m2": 26.6}, "ground_state": {"method": "r²SCAN", "program": "dft", "energy_above_hull_meV_per_atom": 158, "magnetic_order": "antiferromagnetic"}, "notes_on_the_results": {"notes": ["The plasma frequency is 4.16 eV along a, 2.65 along c and 2.39 along b, with a root mean square of 3.16. On their own k-mesh, these sums have 0.54 states per eV and atom at the Fermi level.", "The resistivity times λ is 11.8 × 10⁻¹⁶ Ω m² along a, 24.4 along c and 26.6 along b, with a harmonic mean of 18.4."]}, "run_times": {"this_property": ["r²SCAN single point with band energies, 5 runs (10 atoms, 576 k-points, spin-polarised): from 34 s (bands at 90 k-points) to 70 s (bands at 320 k-points) on 16 vCPUs, summing to 4.5 min.", "BoltzTraP2, band interpolation and Boltzmann transport, 3 runs (10 atoms, 14 bands): from 4 s (90 irreducible k-points) to 9 s (539 irreducible k-points) on 4 vCPUs (Intel Xeon), summing to 18 s.", "Together these used 74 vCPU-minutes."]}}